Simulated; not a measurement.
{"formula": "MgGa2Se4", "space_group": "P-42m", "property": "refractive index and optical absorption", "method": {"name": "r²SCAN+rVV10 by independent particles, moved to HSE06's gap, without excitons, local fields, phonons or spin–orbit coupling", "program": "dft", "known_error": "In our tests on 54 crystals with direct gaps over 1.2 eV, it missed the refractive index measured below the gap by 3% on average, while Abbe numbers were about a quarter too high, and absorption near the edge was often only half the measured."}, "notes": ["The onsets share the error of HSE06's gap. In our tests on 150 semiconductors to which it gave 1 to 4 eV, HSE06 missed the measured gap by 0.3 eV on average, and was up to about 1 eV too narrow in ionic ones.", "The remaining notes are on the crystal's structure and ground state.", "The gap in r²SCAN+rVV10 is typically 20 to 30% too narrow, by our tests."], "caution": "Some of these results are doubtful; see the notes after them.", "values": {"refractive_index_at_long_wavelengths": 2.45, "electronic_permittivity": 6.0, "refractive_index_at_589_nm": 2.63, "refractive_index_at_589_nm_by_polarisation": {"across c": 2.64, "along c": 2.61}, "birefringence_at_long_wavelengths": 0.011, "birefringence_at_589_nm": 0.028, "abbe_number": null, "onset_of_direct_absorption_at_1_per_μm_eV": 2.39, "onset_above_band_gap_eV": 0.1, "onset_of_direct_absorption_at_10_per_μm_eV": 3.37, "direct_absorption_at_589_nm_per_μm": 0, "efficiency_of_an_ideal_solar_cell_0.5_μm_thick_by_direct_absorption_percent": 13.7}, "measured": ["Measured on MgGa2Se4 (I-4): size of the birefringence 0.048 (at 546 nm, polarizing microscope with Berek compensator)."], "structure": {"cell": {"a": 5.461, "c": 5.86}, "sites": [["Mg", "1a", 0, 0, 0], ["Ga", "2f", 0.5, 0, 0.5], ["Se", "4n", 0.2702, 0.2702, 0.2508]], "relaxed_in": "r²SCAN+rVV10", "starting_structure": "a calculated one from the Alexandria database"}, "ground_state": {"method": "r²SCAN+rVV10", "program": "dft", "energy_above_hull_meV_per_atom": 17, "magnetic_order": "none"}, "notes_on_the_results": {"notes": ["Every transition is moved up by 0.52 eV, which makes the least direct gap 2.31 eV, as in HSE06. The band gap in HSE06 is 2.29 eV, and without phonons nothing is absorbed between the two.", "The transition across r²SCAN+rVV10's least direct gap, at Γ, is allowed: its Kane energy 2|p|²/m is 3.61 eV, as a mean over polarisations (5.4 across c and 0.00 along c). That is summed over the 2 transitions within about 0.03 eV of the lowest.", "Some polarisation reaches 1 per μm at 2.35 eV, and at 2.61 eV all of them do, a spread of 0.27 eV. By axis, it is first reached at 2.35 eV across c and 2.61 eV along c.", "Up to 9 eV, the mean ε₂, smoothed by 0.1 eV, has peaks of 11 at 6.7 eV and 9.3 at 7.8 eV.", "The mean index rises by 0.1764 from 656 to 486 nm, for an Abbe number of 9.2, which doesn't count, since the crystal absorbs at or near those wavelengths.", "Sunlight (AM1.5G) offers 9.1 mA/cm² above the band gap of 2.29 eV, of which a film 500 nm thick on a mirror, with no reflection at its front, absorbs 7.5. With only the radiative loss of a perfect absorber with that gap, a film's efficiency would be 13.7%.", "Spin–orbit coupling, which is left out, narrows the band gap by 0.08 eV, and may move the onsets by as much.", "The remaining notes are on the crystal's structure and ground state.", "The crystal lies 17 meV per atom above another structure of this formula, one built by analogy with a form of ZnGa₂Se₄, in space group I-4."]}, "run_times": {"this_property": ["HSE06 single point with band energies (7 atoms, 54 k-points, bands at 4 k-points): 12 s on 16 vCPUs (AMD EPYC).", "r²SCAN+rVV10 single point with independent-particle optics (7 atoms, 5×5×5 k-mesh, 83 bands, k·p interpolation between the k-points): 32 s on 4 vCPUs (AMD EPYC).", "r²SCAN+rVV10 single point with independent-particle optics (7 atoms, 5×5×5 k-mesh, 1 k-point for the optics, 13 empty bands): 15 s on 4 vCPUs (AMD EPYC).", "Together these used 6.3 vCPU-minutes."]}}